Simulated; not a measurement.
{"formula": "Sr2Ni3CuSi2", "space_group": "P3m1", "property": "surface energy and work function", "of": {"face": "(1 0 -1 0)", "terminations": ["half a plane of SrNi2, with SrNiCu at 1.17 Å beneath it as cut", "half a plane of SrNi2, with 2 Si at 1.16 Å beneath it as cut"]}, "method": {"name": "r²SCAN on a slab", "program": "dft", "known_error": "In our r²SCAN tests, work functions were 0.2 eV too low on average and up to 0.7 (37 faces of 16 crystals), and five elements' mean surface energies within 21% of measurement; compounds' are untested."}, "notes": ["The slab has no spin, so any moment that Ni would take up at the face is left out.", "The surface stress is rough: in our test on one face of a metal, it went from 0.8 to 1.9 N/m with the mesh and the thickness.", "The cut leaves half of one plane on each side, and a face that ends in a whole plane can have very different values.", "The slab's two sides differ, so its energy and stress are their means, and any pair of numbers is in the order of the terminations.", "The slab is bare and stoichiometric. A learned potential (PET-OMat) chose its cut and starting positions, from which r²SCAN relaxed it, with its middle held. A reconstruction may have been missed, and no other thickness was tried."], "structure": {"cell": {"a": 4.034, "c": 10.536}, "sites": [["Sr", "1a", 0, 0, 0], ["Sr", "1b", "1/3", "2/3", 0.4933], ["Ni", "1a", 0, 0, 0.2774], ["Ni", "1a", 0, 0, 0.716], ["Ni", "1b", "1/3", "2/3", 0.211], ["Cu", "1b", "1/3", "2/3", 0.782], ["Si", "1c", "2/3", "1/3", 0.2446], ["Si", "1c", "2/3", "1/3", 0.7347]], "relaxed_in": "r²SCAN", "starting_structure": "a calculated one from the Open Quantum Materials Database", "slab": {"atoms": 48, "thickness_A": 10.5, "surface_cell": {"a": 8.07, "b": 11.28, "gamma": 69.0}}}, "values": {"mean_surface_energy_J_per_m2": 1.5, "work_function_eV": [3.09, 3.28], "mean_tensile_surface_stress_averaged_over_directions_N_per_m": 0.6, "outer_atoms_move_out_from_slab_middle_A": [{"Ni": -0.27, "Sr": 0.12}, {"Sr": 0.07, "Ni": -0.21}]}, "ground_state": {"method": "r²SCAN", "program": "dft", "energy_above_hull_meV_per_atom": 8, "magnetic_order": "none"}, "notes_on_the_results": {"notes": ["The cut breaks 10.6 Sr–Ni (3.22 to 3.31 Å), 9.4 Ni–Si (2.34 to 2.36 Å), 8.2 Sr–Si (3.45 to 3.51 Å), 3.5 Ni–Cu (2.43 Å), 3.5 Ni–Ni (2.43 Å), 3.5 Sr–Cu (3.27 Å) and 2.4 Cu–Si (2.38 Å) bonds per nm², besides 3.5 Sr–Si (3.64 Å) contacts, for the two new faces together.", "Another cut of this face gives 1.54 J/m², as the mean of its two sides.", "Another cut of this face gives 1.46 J/m², as the mean of its two sides."]}, "run_times": {"this_property": ["The learned potential PET-OMat, first guess at the structure, which DFT may not use (8 atoms): 9 s on 4 vCPUs (AMD EPYC).", "The learned potential PET-OMat, screening and relaxations of candidate slabs, 3 runs (at most 112 atoms): from 51 s (1 face) to 3.9 min (14 faces) on 16 vCPUs, summing to 5.7 min.", "r²SCAN relaxation in a fixed cell (8 atoms, 81 k-points, cell with vacuum, 4 steps): 26 s on 4 vCPUs (Intel Xeon).", "r²SCAN relaxation in a fixed cell, 6 runs (cell with vacuum): from 27 s (16 atoms, 54 k-points, 4 steps) to 3.4 min (64 atoms, 20 k-points, 5 steps) on 16 vCPUs (AMD EPYC), summing to 10 min.", "r²SCAN single point (8 atoms, 196 k-points, cell with vacuum): 28 s on 4 vCPUs (Intel Xeon).", "r²SCAN single point, 13 runs: from 11 s (8 atoms, 1,372 k-points) to 5.8 min (64 atoms, 35 k-points, cell with vacuum) on 16 vCPUs (AMD EPYC), summing to 21 min.", "Together these used 9.8 vCPU-hours.", "These runs were for 7 cuts of its faces together."]}}